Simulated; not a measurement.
{"reaction": "MoO2Cl2(NH3) → MoO2Cl2 + NH3", "what": "Loss of NH3 from amminedichlorodioxomolybdenum as a neutral molecule, in the gas", "ligands": {"NH3": "ammine"}, "about": "Each species is calculated as one uncharged molecule in vacuum, in its lowest form found, whatever its form in a real solid, liquid or vapour. Molecules are chosen to fill series, and some have never been made.", "series": ["Loss of L from MoO2Cl2L as a neutral molecule, in the gas"], "method": {"program": "The DFT code, in Gaussian basis sets, with all electrons and scalar relativity (X2C).", "structures": "Shapes, conformers and spins were searched with the learned potential OrbMol-v2. The lowest few of each spin were then relaxed in PBE0-D3(BJ), which also gave the harmonic vibrations. That used x2c-TZVPPall on C and H, and the energies' basis on other atoms.", "energies": "Single points on those structures, each with a search for lower electronic states, in x2c-TZVPPall (quadruple zeta from K on) with added diffuse functions, and with no counterpoise correction. Open shells are unrestricted, and so is a singlet where that lowers it. Each species has the spin that is lowest in ωB97M-V, which is the main method. ωB97M(2) is a double hybrid.", "CCSD(T)": "On restricted Hartree–Fock orbitals, in x2c-TZVPPall, plus MP2's change on going to x2c-QZVPPall with added diffuse functions. Hf to Hg instead have cc-pwCVTZ-PP and cc-pwCVQZ-PP, with core potentials. The valence is correlated, with any shells just under it, and the rest is frozen. It isn't extrapolated to a complete basis.", "thermal_terms": "An ideal gas at 1 bar, of rigid rotors with PBE0-D3(BJ)'s unscaled harmonic vibrations. The entropy of modes under about 100 cm⁻¹ is damped by Grimme's formula. Only one conformer counts, so entropies and free energies of floppy molecules are rough. All the methods share these terms, and the spin–orbit shift.", "charges_and_bond_orders": "Intrinsic charges and spin populations come from the DFT code's own form of intrinsic atomic orbitals, and bond orders are Wiberg–Mayer indices in similar orbitals.", "spin_orbit_coupling": "Its shift is that of self-consistent two-component PBE0, in a triple-zeta basis with spin–orbit core potentials on heavy atoms. A light degenerate radical has its first-order lowering instead, and a free F, Cl or Br atom has its hydride's shift plus that lowering (an atom's from the DFT code's built-in PBE atom)."}, "check_against_measurements": "On 25 measured binding enthalpies of neutral ligands (mostly CO on transition metals, and amines and ethers on group 13), ωB97M-V is off by a mean of 13 kJ/mol (12%), and misses the marks that were set beforehand. Its changes between like molecules are 52% off, and 23 of the 27 clear ones have the right sign. The other methods' mean errors are PBE0-D3(BJ) 14% (a miss), r²SCAN-D4 17% (a miss), ωB97M(2) 27% (a miss), CCSD(T) 9.9% on 18. CCSD(T)'s leaves out 2 cases with a free Cu atom or opposed spins, withheld by a rule made after this check showed that such values can be far off.", "check_of_the_search": "Of 139 random reactions that were searched again, with 2.5 times the effort and other random starts, 0 of 263 species and 2 of 32 saddles came out over 4 kJ/mol lower. The largest fall in a barrier was 41 kJ/mol (13%). The reaction enthalpies moved by a mean of 0.1 kJ/mol (0.04%). That leaves out 1 whose repeat hadn't ended.", "products_less_reactants": {"enthalpy_at_298_K_kJ_per_mol": {"ωB97M-V": 66.0, "PBE0-D3(BJ)": 66.6, "r²SCAN-D4": 66.1, "ωB97M(2)": 67.1, "CCSD(T)": 68.0}, "agreement": "The 5 values agree on its sign. They span 2 kJ/mol, or 3% of ωB97M-V's.", "its_parts_kJ_per_mol": {"ωB97M-V electronic energy": 75.9, "spin–orbit shift": 0.0, "PBE0-D3(BJ) zero-point energy": -13.1, "heating to 298 K": 3.2}, "PBE0-D3(BJ)_entropy_at_298_K_J_per_mol_K": 142, "ωB97M-V_Gibbs_energy_at_1_bar_kJ_per_mol": {"298 K": 24, "500 K": -5, "700 K": -34}, "D3(BJ)_dispersion's_part_of_PBE0's_value_kJ_per_mol": 10.3}, "the_broken_bond_in_PBE0-D3(BJ)": {"ligand": "NH3", "distances_Å": {"Mo–N": 2.296}, "bond_order": 0.35, "relaxed_force_constant_N_per_m": 100, "ligand's_intrinsic_charge_e": 0.23, "ligand's_Bader_charge_e": 0.16, "electronic_energy_to_part_the_unrelaxed_fragments_kJ_per_mol": 131, "their_relaxation_afterwards_kJ_per_mol": {"the rest": -54, "the ligand": 0}}, "ceilings_on_the_rate": {"method": "A rough ceiling, as no path was searched: the equilibrium constant, times the rate at which the two products would rejoin if every collision of hard spheres 5 Å across did so, and at most kT/h. A barrier to rejoining, a change of spin or the need to line up makes the real rate lower, perhaps by powers of ten. It's the forward rate alone, in the high-pressure limit, so a small molecule at a reactor's pressure can be far slower, and a surface far faster. The rates aren't checked against measurements, and an error of 10 kJ/mol changes one 8-fold at 300 °C. The methods share their entropies, whose error can be tenfold too, and isn't in the spread.", "200 °C": {"log10_of_the_rate_per_s": {"ωB97M-V": 10.1, "PBE0-D3(BJ)": 10.1, "r²SCAN-D4": 10.1, "ωB97M(2)": 10.0, "CCSD(T)": 9.9}, "spread_across_methods_in_powers_of_ten": 0.2, "in_ωB97M-V": {"set_by": "the products' parting", "ΔH_kJ_per_mol": 65, "log10_of_the_prefactor_of_exp(−ΔH/RT)_per_s": 17.3}}, "300 °C": {"log10_of_the_rate_per_s": {"ωB97M-V": 11.4, "PBE0-D3(BJ)": 11.3, "r²SCAN-D4": 11.4, "ωB97M(2)": 11.3, "CCSD(T)": 11.2}, "spread_across_methods_in_powers_of_ten": 0.2, "in_ωB97M-V": {"set_by": "the products' parting", "ΔH_kJ_per_mol": 63, "log10_of_the_prefactor_of_exp(−ΔH/RT)_per_s": 17.2}}, "400 °C": {"log10_of_the_rate_per_s": {"ωB97M-V": 12.2, "PBE0-D3(BJ)": 12.2, "r²SCAN-D4": 12.2, "ωB97M(2)": 12.1, "CCSD(T)": 12.1}, "spread_across_methods_in_powers_of_ten": 0.2, "in_ωB97M-V": {"set_by": "the products' parting", "ΔH_kJ_per_mol": 62, "log10_of_the_prefactor_of_exp(−ΔH/RT)_per_s": 17.0}}}, "species": [{"species": "MoO2Cl2(NH3)", "name": "amminedichlorodioxomolybdenum", "formula": "H3Cl2MoNO2", "spin": "singlet", "starts_relaxed": {"by the learned potential": 32, "by DFT, until clearly higher": 4}, "in_PBE0-D3(BJ)": {"bonds_to_the_centre": [{"ligand": "O", "count": 2, "distances_Å": {"Mo–O": 1.672}, "bond_order": 1.84, "relaxed_force_constant_N_per_m": 814, "ligand's_intrinsic_charge_e": -0.5}, {"ligand": "Cl", "count": 1, "distances_Å": {"Mo–Cl": 2.276}, "bond_order": 0.81, "relaxed_force_constant_N_per_m": 247, "ligand's_intrinsic_charge_e": -0.36}, {"ligand": "Cl", "count": 1, "distances_Å": {"Mo–Cl": 2.339}, "bond_order": 0.68, "relaxed_force_constant_N_per_m": 181, "ligand's_intrinsic_charge_e": -0.46}, {"ligand": "NH3", "count": 1, "distances_Å": {"Mo–N": 2.296}, "bond_order": 0.35, "relaxed_force_constant_N_per_m": 100, "ligand's_intrinsic_charge_e": 0.23}], "angles_degrees": {"Cl–Mo–Cl": [91], "Cl–Mo–N": [76, 168], "Cl–Mo–O": [103, 121, 122], "N–Mo–O": [83], "O–Mo–O": [110]}, "centre's_charge_e": {"intrinsic": 1.59, "Bader": 2.53}, "dipole_moment_D": 5.29, "highest_filled_level_eV": -8.72, "orbital_gap_eV": 5.4, "zero_point_energy_kJ_per_mol": 128.3, "entropy_at_298_K_J_per_mol_K": 389, "strongest_harmonic_infrared_bands_[cm⁻¹,km/mol]": [[407, 146], [1009, 196], [1045, 134], [1230, 142], [3628, 77]], "atoms_Å": "Mo 0.000 0.000 0.000; O -1.214 -0.809 0.817; O -0.573 1.479 -0.529; Cl 0.232 -1.196 -1.922; Cl 2.256 -0.319 0.529; N 0.244 1.105 1.998; H -0.638 1.521 2.273; H 0.546 0.464 2.722; H 0.943 1.834 1.918"}}, {"species": "MoO2Cl2", "name": "dichlorodioxomolybdenum", "formula": "Cl2MoO2", "spin": "singlet", "starts_relaxed": {"by the learned potential": 16, "by DFT, until clearly higher": 3}, "in_PBE0-D3(BJ)": {"bonds_to_the_centre": [{"ligand": "O", "count": 2, "distances_Å": {"Mo–O": 1.66}, "bond_order": 1.88, "relaxed_force_constant_N_per_m": 878, "ligand's_intrinsic_charge_e": -0.46}, {"ligand": "Cl", "count": 2, "distances_Å": {"Mo–Cl": 2.246}, "bond_order": 0.85, "relaxed_force_constant_N_per_m": 282, "ligand's_intrinsic_charge_e": -0.33}], "angles_degrees": {"Cl–Mo–Cl": [111], "Cl–Mo–O": [110], "O–Mo–O": [107]}, "centre's_charge_e": {"intrinsic": 1.57, "Bader": 2.49}, "dipole_moment_D": 1.17, "highest_filled_level_eV": -9.98, "orbital_gap_eV": 6.18, "zero_point_energy_kJ_per_mol": 24.6, "entropy_at_298_K_J_per_mol_K": 338, "strongest_harmonic_infrared_bands_[cm⁻¹,km/mol]": [[243, 3], [447, 30], [462, 118], [1036, 182], [1073, 121]], "atoms_Å": "Mo 0.000 0.000 0.000; O -0.266 -1.165 -1.152; O -1.480 0.655 0.369; Cl 0.886 -0.942 1.836; Cl 1.343 1.594 -0.836"}}, {"species": "NH3", "name": "ammonia", "formula": "H3N", "smiles": "N", "spin": "singlet"}], "run_times": ["search over shapes, conformers and spins, with the learned potential OrbMol-v2, 3 runs (4 to 9 atoms): 11 to 48 s each on 4 vCPUs (AMD EPYC).", "PBE0-D3(BJ) relaxations and vibrations, in the DFT code, 3 runs (4 to 9 atoms): 7 to 315 s each on 4 vCPUs (AMD EPYC).", "single points in four functionals, with PBE0's charges and bond orders, in the DFT code, 3 runs (4 to 9 atoms): 15 to 75 s each on 4 vCPUs (AMD EPYC).", "PBE0 single points without and with spin–orbit coupling, in the DFT code, 3 runs (4 to 9 atoms): 3 to 9 s each on 4 vCPUs (AMD EPYC).", "CCSD(T) in a triple-zeta basis, and MP2 in a quadruple-zeta one, in the DFT code (9 atoms): 65 s on 16 vCPUs (AMD EPYC).", "CCSD(T) in a triple-zeta basis, and MP2 in a quadruple-zeta one, in the DFT code (5 atoms): 23 s on 8 vCPUs (AMD EPYC).", "CCSD(T) in a triple-zeta basis, and MP2 in a quadruple-zeta one, in the DFT code (4 atoms): 3 s on 4 vCPUs (AMD EPYC).", "PBE0-D3(BJ) single points of the two unrelaxed fragments, in the DFT code (5 atoms): 8 s on 4 vCPUs (AMD EPYC)."]}